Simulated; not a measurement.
{"property": "capture of carriers at a defect's level", "host": "zinc-blende CdTe", "formula": "CdTe", "space_group": "F-43m", "defect": "Ru on a site of Cd", "symbol": "Ru_Cd", "level": "(+2/+1)", "series": ["Capture at the levels of Ru_Cd in zinc-blende CdTe", "Capture at the (+2/+1) level of Ru_Cd in zinc-blende CdTe, alone and with a neighbouring defect", "Capture at the (+2/+1) level of defects on a site of Cd in zinc-blende CdTe", "Capture at the (+2/+1) level of Ru on a cation's site, in several hosts"], "method": "Every value is calculated by DFT, and not measured, in our plane-wave PAW DFT code. Each is under its method's name: the screened hybrid HSE06; DD-r²SCAN, which is r²SCAN with a share of 1/ε∞ = 0.133 of unscreened exact exchange; the middle-range hybrid HISS; or plain r²SCAN, whose gap is too narrow. The cell has 216 sites, on r²SCAN's lattice, with one mean-value k-point and smooth cutoffs centred on 360 eV (HSE06 and HISS) and 540 eV (DD-r²SCAN and r²SCAN). The defect's runs and the band edges take large frozen cores for Cd and Te. Each charge's start came from a search of many sites, shapes and spins in r²SCAN and HSE06. HSE06 relaxed those starts. To find two states that a downhill path joins, one charge's structure is then given the other charge and relaxed. Each method relaxed both states at those spins, and followed each along the line through the minima, with closed shells kept unpolarised. Lower electronic states were searched for at both minima's structures, and not at the other points. The points take a looser SCF tolerance than the default, which moved a test's energy by under 0.2 meV. Where the carrier leaves its orbital on the defect, the difference of the two curves is extended as a straight line. Levels have Kumagai and Oba's correction (Phys. Rev. B 89, 195205), and count from that method's own band edges. The ions beyond the cell are added, as a second vibration that a point charge displaces, to the relaxation energies, Huang–Rhys factors, light, barriers and cross-sections. Cross-sections follow Alkauskas, Yan and Van de Walle (Phys. Rev. B 90, 075202), on each method's anharmonic curves. All take HSE06's electron–phonon coupling with the bands within 26 meV of the edge, uncorrected for the cell's charge, and a point charge's Sommerfeld factor at HSE06's harmonic mean mass. That analysis is by our own code. There is no spin–orbit coupling, dispersion term, vibrational entropy or narrowing of the gap by vibrations.", "lab_check": {"result": "This kind missed most of the marks that were set before it was compared with measurements. Only its levels passed. The figures are HSE06's, mostly for Si, Ge and GaN, and no gate oxide or silicon nitride was checked.", "levels": "Passed in HSE06 and DD-r²SCAN, and missed in the other two. 55 of 57 were found, and missed by 0.13 eV on average (10% of the gap), and by up to 0.67. DD-r²SCAN's missed by 0.13, HISS's by 0.18 and r²SCAN's by 0.28. Differences within a host missed by 0.14 eV, which is 90% of their mean size, though those over 0.2 eV had the right sign in 93% of pairs. The only three in oxides (Ga₂O₃ and ZnO) were all about 0.4 eV too shallow (34 to 71% of their depth). HSE06's gaps of GaN and AlN are 8% too narrow, and the other hybrids' 5 to 16% too wide. Oxides' gaps may be further off.", "relaxation_energies": "Missed. 20 were too large by 0.17 eV on average (53% of the measured mean), as an offset and not a factor, and the other hybrids' were larger still. In GaN about 0.07 eV of that comes from how the measured ones are defined. Changes within a host were good to 28%, and those over 0.1 eV had the right sign in 96% of pairs. Ten phonon energies were 37% too low, largely as they leave out the ions beyond the cell.", "light": "Missed. All 16 energies were too low, by 0.45 eV on average (17%; DD-r²SCAN's missed by 12% and HISS's by 11%) and by up to 1.3 in ZnO, though changes over 0.2 eV within a host all had the right sign. Ten widths in GaN were within 11% on average, but their order was unreliable.", "cross_sections": "Missed badly. 30 of 44 got a value. The 16 that release under three times their relaxation energy were off by a median factor of 10, and by up to 10⁵. The other 14 were off by a median factor of about 6,000, and by up to 10¹⁰ or more, nearly all too low, as were all 7 at attractive centres.", "barriers": "Missed. The cross-sections' own had a value for only 11, which missed by 0.02 eV on average, or as much as their size. Of the 16 classical barriers on the curves, 8 were under 0.1 eV, and the rest were 0.12 to 2.3 eV. So a high barrier or a small cross-section here doesn't show that the real capture is slow."}, "known_error": "A random sample, of 69 levels of 25 defects, was repeated in HSE06 in a cell about twice as large, at one k-point. In gaps over 2 eV the levels moved by 0.3% of the gap on average, the relaxation energies by 1.5% of their mean and the barriers by 5% of theirs. In narrower gaps those were 1.3%, 7% and 27%, the last mostly in a few cases. Cross-sections typically moved under twofold, but at worst by over 10⁵ (in Ge). By the later, fuller set of those repeats, about one in nine distances between the minima, and one in seven Huang–Rhys factors, moved by 10% or more. Searching 26 crossings in all coordinates changed their barriers by about 20% of their mean, and lowered 5 by over 0.1 eV. In a small cell, VASP's HSE06 repeated 172 sums of the two relaxation energies to 0.3% of their mean in the wider gaps, and to 0.5% in the narrower. In one more it ended in another electronic state, and was 55% higher. A barrier that rests on an extended curve is rough. Searching 47 defects again, with three times the random moves, found a state that was over 0.1 eV lower at 5 of their 154 stable charges (3%), all in oxides.", "definitions": "Q is the mass-weighted distance along the straight line from the higher charge's minimum (x = 0) to the lower's (x = 1). A charge's relaxation energy is its energy at the other's structure above its own minimum. Its phonon energy is from the cell's curvature along Q about that minimum, and its Huang–Rhys factor counts the phonons in its relaxation. A barrier on the curves is the least classical energy at which the two states meet, with the carrier at its band's edge. Tunnelling or a crossing off the line can make a real activation energy far lower, and a repulsive centre's field adds to it. Marcus's is (released − λ)²/4λ, for the mean relaxation energy λ, where the two are within twofold. A capture is inverted if it releases more than the final charge's relaxation energy. Light's energies are vertical ones, between the level and that band's edge. They're given where they lie in the gap and both charges keep the carrier on the defect, and don't show that it glows. A width is at half height, for a Gaussian. It takes one vibration along the line for all those in the cell, and so is narrower than they would give wherever soft and stiff ones both take part. A cross-section is for direct capture by many phonons alone, into one final structure, and is the coefficient over √(3kT/m), with the density-of-states mass. It leaves out capture through excited or hydrogen-like states, other vibrations, Auger capture and light, so a real one can be far larger. The carrier is taken to be in its band, though many oxides trap holes by themselves. A host's atom between the sites, with an empty site beside it, has sometimes just swung aside by about 1 Å, with its bonds whole. A small v is a vacancy.", "band_gap_eV": {"HSE06": 1.51, "DD-r²SCAN": 1.8, "HISS": 1.85, "r²SCAN": 1.17}, "level_above_valence_band_eV": {"HSE06": 0.21, "DD-r²SCAN": 0.3, "HISS": 0.11, "r²SCAN": 0.15}, "distance_between_the_minima_u½Å": {"HSE06": 5.55, "DD-r²SCAN": 5.31, "HISS": 5.53, "r²SCAN": 4.98}, "longest_move_of_an_atom_Å": {"HSE06": 0.2, "DD-r²SCAN": 0.19, "HISS": 0.21, "r²SCAN": 0.18}, "part_of_each_relaxation_energy_from_ions_beyond_the_cell_eV": 0.04, "states": [{"charge": 2, "net_spin_μB": 0, "structure_in_HSE06": "One Ru lies on a 4-fold site of Cd, with 4 Te at 2.54 Å.", "relaxation_energy_eV": {"HSE06": 0.28, "DD-r²SCAN": 0.28, "HISS": 0.34, "r²SCAN": 0.21}, "phonon_energy_meV": {"HSE06": 8, "DD-r²SCAN": 8, "HISS": 9, "r²SCAN": 8}, "Huang_Rhys_factor": {"HSE06": 32.0, "DD-r²SCAN": 30.0, "HISS": 35.0, "r²SCAN": 25.0}}, {"charge": 1, "net_spin_μB": 1, "structure_in_HSE06": "One Ru lies on a 4-fold site of Cd, with 4 Te at 2.58 to 2.61 Å.", "relaxation_energy_eV": {"HSE06": 0.3, "DD-r²SCAN": 0.29, "HISS": 0.36, "r²SCAN": 0.22}, "phonon_energy_meV": {"HSE06": 9, "DD-r²SCAN": 9, "HISS": 10, "r²SCAN": 8}, "Huang_Rhys_factor": {"HSE06": 32.0, "DD-r²SCAN": 30.0, "HISS": 35.0, "r²SCAN": 25.0}}], "electron_capture": {"reaction": "Ru_Cd(+2) + e⁻ → Ru_Cd(+1)", "centre": "attractive", "energy_released_eV": {"HSE06": 1.31, "DD-r²SCAN": 1.5, "HISS": 1.74, "r²SCAN": 1.02}, "barrier_rests_on_an_extended_curve_in": "HSE06, DD-r²SCAN, HISS and r²SCAN", "barrier_on_the_curves_eV": {"HSE06": 1.04, "DD-r²SCAN": 1.47, "HISS": 1.56, "r²SCAN": 0.81}, "Marcus's_barrier_eV": {"HSE06": 0.89, "DD-r²SCAN": 1.3, "HISS": 1.38, "r²SCAN": 0.74}, "emitted_light_eV": {"HSE06": 1.01, "DD-r²SCAN": 1.21, "HISS": 1.38, "r²SCAN": 0.8}, "its_width_at_0_K_eV": {"HSE06": 0.12, "DD-r²SCAN": 0.12, "HISS": 0.13, "r²SCAN": 0.11}, "absorbed_light_that_frees_the_carrier_eV": {"DD-r²SCAN": 1.78}, "doubts_on_the_cross_section": "In HSE06 the capture releases over three times its relaxation energy, where one vibration gives far too little, and other routes usually take over. An attractive centre often captures much faster through its hydrogen-like states.", "direct_multiphonon_cross_section_at_300_K_cm²": {"HSE06": "under 1e-24", "DD-r²SCAN": "under 1e-24", "HISS": "under 1e-24", "r²SCAN": "under 1e-24"}, "in_HSE06": {"coupling_eV_per_u½Å": 0.0003, "coupling_taken_at": "Ru_Cd(+1)", "Sommerfeld_factor_at_300_K": 9.5}}, "hole_capture": {"reaction": "Ru_Cd(+1) + h⁺ → Ru_Cd(+2)", "centre": "repulsive", "energy_released_eV": {"HSE06": 0.21, "DD-r²SCAN": 0.3, "HISS": 0.11, "r²SCAN": 0.15}, "barrier_on_the_curves_eV": {"HSE06": 0.01, "DD-r²SCAN": 0.0, "HISS": 0.04, "r²SCAN": 0.01}, "Marcus's_barrier_eV": {"HSE06": 0.01, "DD-r²SCAN": 0.0, "HISS": 0.04, "r²SCAN": 0.01}, "absorbed_light_that_frees_the_carrier_eV": {"HSE06": 0.5, "DD-r²SCAN": 0.59, "HISS": 0.47, "r²SCAN": 0.38}, "direct_multiphonon_cross_section_at_300_K_cm²": {"HSE06": 4.2e-16, "DD-r²SCAN": 6.8e-16, "HISS": 6.1e-17, "r²SCAN": 4e-16}, "its_range_among_the_hybrids_in_decades": 1.0, "in_HSE06": {"coupling_eV_per_u½Å": 0.0056, "coupling_taken_at": "Ru_Cd(+2)", "Sommerfeld_factor_at_300_K": 0.038, "coefficient_at_300_K_cm³_per_s": 5.6e-09, "cross_section_cm²": {"150 K": 2e-16, "450 K": 5.4e-16}, "its_activation_energy_near_300_K_eV": 0.02}}, "agreement_between_methods": {"the_level_lies": {"in the gap's lower half": "HSE06, DD-r²SCAN, HISS and r²SCAN"}, "the_lower_barrier_on_the_curves_is": {"the hole's": "HSE06, DD-r²SCAN, HISS and r²SCAN"}, "the_electron's_capture_is": {"inverted": "HSE06, DD-r²SCAN, HISS and r²SCAN"}, "the_hole's_capture_is": {"not inverted": "HSE06, HISS and r²SCAN", "inverted": "DD-r²SCAN"}, "range_of_λ_among_the_hybrids_as_percent_of_its_mean": 21}, "atoms_in_HSE06": {"orbital_that_takes_the_carrier": "By Löwdin's projections at x = 0.5 and one k-point, which can make like atoms differ, it has 43% on Ru1 (mostly d), 18% on Te1 (mostly p) and 14% on Te2 (mostly p), and 3% on the half of the atoms that is furthest from the defect.", "bonds_and_near_distances_that_change_most_Å_from_+2_to_+1": ["Cd5–Te1 2.992 → 2.886", "Cd1–Te2 2.988 → 2.888", "Cd3–Te1 2.991 → 2.915", "Cd4–Te1 2.991 → 2.916", "Te1–Ru1 2.542 → 2.613", "Cd2–Te2 2.987 → 2.924"], "columns": "atom | place at x = 0, in Å from the defect's middle | move to x = 1, in Å | moments at x = 0 and 1, in μB | Bader charges likewise", "nearest_atoms": ["Ru1 | 0.00 0.00 0.00 | -0.01 0.01 -0.14 | 0.00 0.74 | 0.11 0.18", "Te1 | -1.47 1.47 -1.47 | -0.14 0.14 0.02 | 0.00 0.07 | -0.37 -0.50", "Te2 | 1.46 -1.46 -1.48 | 0.12 -0.12 0.06 | 0.00 0.05 | -0.37 -0.47", "Te3 | -1.48 -1.46 1.46 | 0.04 0.02 -0.03 | 0.00 0.01 | -0.37 -0.40", "Te4 | 1.46 1.48 1.46 | -0.01 -0.04 -0.03 | 0.00 0.01 | -0.37 -0.40", "Cd1 | 3.27 -3.27 0.06 | 0.07 -0.07 -0.01 | 0.00 0.02 | 0.62 0.62", "Cd2 | -0.07 -3.27 -3.29 | 0.07 0.03 0.06 | 0.00 0.00 | 0.62 0.62", "Cd3 | -3.28 -0.06 -3.28 | 0.02 0.07 0.05 | 0.00 0.00 | 0.62 0.62", "Cd4 | 0.07 3.28 -3.28 | -0.07 -0.02 0.05 | 0.00 0.00 | 0.62 0.62", "Cd5 | -3.29 3.29 0.07 | -0.07 0.07 -0.02 | 0.00 0.02 | 0.62 0.62"]}, "curves_in_HSE06": {"columns": "x | Q in u½Å | the cell's energy in eV above its own minimum, of Ru_Cd(+2) | of Ru_Cd(+1). Brackets mark a point that the curve leaves out, as one charge's electrons are changing their state there or before it, and a dash one that wasn't obtained.", "points": ["-3.39 | -18.82 | 2.639 | –", "-2.49 | -13.84 | 1.404 | –", "-1.61 | -8.97 | 0.593 | –", "-0.77 | -4.26 | 0.136 | (0.541)", "0.00 | 0.00 | 0.000 | 0.258", "0.25 | 1.39 | 0.015 | 0.149", "0.50 | 2.78 | 0.060 | 0.067", "0.75 | 4.17 | 0.135 | 0.017", "1.00 | 5.55 | 0.241 | 0.000", "1.72 | 9.54 | 0.711 | 0.148", "2.44 | 13.53 | (1.387) | 0.610", "3.16 | 17.55 | (2.173) | 1.403", "3.92 | 21.79 | – | 2.588"]}, "repeats": {"HSE06_in_64_sites_at_one_k_point": {"level_above_valence_band_eV": 0.16, "distance_u½Å": 4.47, "relaxation_energies_eV": [0.27, 0.29], "barriers_eV": {"hole": 0.01}, "sum_of_that_cell's_own_two_relaxation_energies_at_those_structures_eV": {"HSE06 in our DFT code": 0.442, "HSE06 in VASP 6.6.1, at 600 eV": 0.441, "the RPA on HSE06's orbitals, in our DFT code, for which one k-point is rough, above all in a narrow gap": "no result"}}, "HSE06_in_304_sites_at_one_k_point": {"level_above_valence_band_eV": 0.21, "distance_u½Å": 5.7, "relaxation_energies_eV": [0.28, 0.3], "barriers_eV": {"hole": 0.01}, "cross_sections_at_300_K_cm²": {"electron": "under 1e-24", "hole": 2.2e-16}}}, "host_crystal": {"primitive_cell_Å": ["3.2787 -3.2787 0.0000", "-3.2787 0.0000 -3.2787", "3.2787 3.2787 0.0000"], "supercell_matrix": [[-3, -6, -3], [-3, 0, 3], [-3, 0, -3]], "nearest_image_Å": 19.7, "means_over_directions_in_r²SCAN": {"optical_permittivity": 7.52, "static_permittivity": 10.7, "mean_longitudinal_optical_phonon_meV": 20}, "masses_of_one_band_and_valley_in_HSE06": {"electron": {"density_of_states": 0.097, "harmonic_mean": 0.097}, "hole": {"density_of_states": 0.79, "harmonic_mean": 0.22}}}, "run_times": ["HSE06 relaxation and search for lower electronic states in our DFT code, 3 runs (216 atoms): 110 to 145 s each on one H100.", "HSE06 in our DFT code: both charges' relaxations, the points of both curves, and the searches for lower electronic states, 3 runs (64 to 304 atoms): 152 to 1,536 s each on one H100.", "HSE06 relaxation of the perfect supercell, and band edges in the primitive cell, in our DFT code, 3 runs (64 to 304 atoms): 21 to 24 s each on one H100.", "HSE06 electron–phonon couplings with the band edges in our DFT code, 2 runs (216 to 304 atoms): 407 to 927 s each on one H100.", "DD-r²SCAN in our DFT code: both charges' relaxations, the points of both curves, and the searches for lower electronic states (216 atoms): 1,930 s on one H100.", "DD-r²SCAN relaxation of the perfect supercell, and band edges in the primitive cell, in our DFT code (216 atoms): 25 s on one H100.", "HISS in our DFT code: both charges' relaxations, the points of both curves, and the searches for lower electronic states (216 atoms): 1,026 s on one H100.", "HISS relaxation of the perfect supercell, and band edges in the primitive cell, in our DFT code (216 atoms): 56 s on one H100.", "r²SCAN in our DFT code: both charges' relaxations, the points of both curves, and the searches for lower electronic states (216 atoms): 9,509 s on 32 vCPUs (Intel Xeon).", "r²SCAN relaxation of the perfect supercell, and band edges in the primitive cell, in our DFT code (216 atoms): 107 s on 32 vCPUs (Intel Xeon)."]}